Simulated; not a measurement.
{"formula": "MnPd3", "space_group": "I4/mmm", "property": "optical response and colour of a metal", "method": {"name": "r²SCAN", "program": "dft", "known_error": "In our tests on 21 metals, its reflectance near 633 nm missed the measured one by 4 percentage points in the median, but by 19 to 28 in copper, TiN and AuAl₂, and in an earlier test by 38 in VN."}, "notes": ["The spectrum is that of independent particles, without local fields or spin–orbit coupling. The free electrons' damping isn't calculated, but taken as 0.1 eV. The transitions between bands are smeared by 0.1 eV, and their lifetimes, which would smooth peaks and dips, are left out.", "A reflectance is a flat surface's at normal incidence, and the colour is that of its mirror reflection in daylight. They and ε are means over polarisations. The film is free-standing and has that mean ε, and the sunlight is AM1.5G. The sphere is far smaller than the wavelength, and a value for a range is a mean over photon energy. The dip is the lowest clear local minimum from 390 to 750 nm, and its place is only rough.", "These are the figures of the magnetic order that is given, and can change much with that order. The plasma energy and colour can be far off if the moments are false.", "The lowest plasmon is taken as the first energy at which ε₁ rises through zero with an ε₂ under 2, or under 5 if that zero is sharp. The strongest peak of energy loss can lie far higher.", "The remaining notes are on the crystal's structure and ground state.", "A crystal with this formula and space group has been made, but this one began from another, predicted structure, and needn't have the same arrangement of atoms.", "r²SCAN can give a metal moments that are too large, or that the real one lacks, and can choose the wrong order."], "structure": {"cell": {"a": 3.909, "c": 7.81}, "sites": [["Mn", "2a", 0, 0, 0], ["Pd", "2b", 0, 0, 0.5], ["Pd", "4d", 0, 0.5, 0.25]], "relaxed_in": "r²SCAN", "starting_structure": "a calculated one from the Alexandria database"}, "values": {"unscreened_plasma_energy_of_free_electrons_eV": 4.2, "polarisation_of_plasmon_and_onset": "none, as they are those of the mean ε", "lowest_plasmon_eV": 7.96, "interband_onset_eV": null, "reflectance_percent": {"450 nm": 62, "550 nm": 60, "633 nm": 59, "650 nm": 59}, "permittivity_at_633_nm": {"ε1": -0.86, "ε2": 26}, "dip_in_reflectance": {"wavelength_nm": 750, "reflectance_percent": 56}, "interband_ε2": {"0.5 eV": 69, "0.75 eV": 49, "1 eV": 39, "1.25 eV": 32, "1.5 eV": 22, "2 eV": 26, "3 eV": 14, "5 eV": 5.7}, "plasmonic_quality_−ε1/ε2_at_633_nm": 0.03, "colour_CIELAB": {"L*": 82, "a*": -1, "b*": -1, "C*": 1}, "sunlight_absorbed_by_an_opaque_piece_percent": 37, "daylight_through_a_10_nm_film_percent": 17, "width_of_hyperbolic_range_eV": 0.0, "absorption_of_a_small_sphere_in_water_um2_per_um3": {"400 to 700 nm": 14, "700 to 1350 nm": 4.9}, "mean_interband_ε2_from_800_to_2500_nm": 40}, "ground_state": {"method": "r²SCAN", "program": "dft", "energy_above_hull_meV_per_atom": 15, "magnetic_order": "antiferromagnetic"}, "notes_on_the_results": {"notes": ["The mean ε₁ first rises through zero at 1.61 eV, but with an ε₂ of 22 that is too damped to count as a plasmon. The lowest zero that is sharp, or has little loss, is the plasmon at 7.96 eV. By axis, the lowest plasmons are: none under 8 eV across c and 7.82 eV (a zero at 0.90 eV is too damped) along c.", "The mean ε₂ of the transitions between bands is already over 1 at 0.3 eV, the lowest energy that is looked at, so no onset is given. A clear window, in which it stays under 1 just above the plasmon, is looked for only where the plasmon lies under 5 eV.", "At 633 nm, by axis, ε is −2.5 + 23i across c and 2.4 + 31i along c.", "The absorption of a small sphere of it in water has no strong, clear peak between 0.5 and 5 eV, but rises to 93 μm² per μm³ by 5 eV. The sphere's plasmon needs ε₁ near −3.5 and a small ε₂.", "From 1.39 eV to 2.04 eV, ε₁ is negative for one polarisation and positive for another, and that is the widest of several such stretches. But to count as hyperbolic it has to be larger in size than ε₂ in both, and no such range is 0.05 eV wide. Within that stretch it comes nearest at 1.56 eV, where ε is −5.4 + 21i across c and 5.8 + 24i along c.", "The remaining notes are on the crystal's structure and ground state.", "The crystal lies 15 meV per atom above another structure of this formula, a measured one (COD 1523902) in space group I4/mmm too but with its atoms arranged differently."]}, "run_times": {"this_property": ["r²SCAN single point with independent-particle optics (8 atoms, 810 k-points, 405-point k-mesh for the optics, 148 bands, k·p interpolation between the k-points, spin-polarised): 2.8 min on 4 vCPUs (AMD EPYC)."]}}